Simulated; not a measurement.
{"formula": "KCuSc2S4", "space_group": "Cmcm", "property": "band gap", "method": {"name": "HSE06, without phonons or spin–orbit coupling, but for the values that name the coupling", "program": "dft", "known_error": "In our tests on 80 compounds of Cu or Ag, HSE06 missed the measured gap by 0.35 eV on average, and was usually too narrow."}, "notes": ["Coordinates of k are in the reciprocal axes of the conventional cell."], "values": {"band_gap_eV": 1.66, "gap_type": "indirect", "valence_top_at": "Γ", "conduction_bottom_at": "zone-boundary point k = (0, 1, 0)", "least_direct_gap_eV": 1.88, "least_direct_gap_at": "zone-boundary point k = (0, 1, 0)", "band_gap_with_spin_orbit_eV": 1.65}, "structure": {"cell": {"a": 3.781, "b": 12.946, "c": 13.206}, "sites": [["K", "4c", 0, 0.1124, 0.25], ["Cu", "4c", 0, 0.8353, 0.25], ["Sc", "8f", 0, 0.3667, 0.064], ["S", "4a", 0, 0, 0], ["S", "4c", 0, 0.4323, 0.25], ["S", "8f", 0, 0.2605, 0.6054]], "relaxed_in": "r²SCAN", "starting_structure": "a calculated one from the Alexandria database"}, "ground_state": {"method": "r²SCAN", "program": "dft", "energy_above_hull_meV_per_atom": 8, "band_gap_eV": 0.91, "magnetic_order": "none"}, "notes_on_the_results": {"notes": ["The gap with spin–orbit coupling is HSE06's, less the 0.01 eV that the coupling takes from the gap in r²SCAN on this structure."]}, "run_times": {"this_property": ["HSE06 single point with band energies (16 atoms, 54 k-points, bands at 2 k-points): 45 s on 16 vCPUs (Intel Xeon).", "r²SCAN+SOC single point with band energies (16 atoms, 48 k-points, with a search for the band edges over many further k-points): 26 s on 16 vCPUs (Intel Xeon).", "Together these used 19 vCPU-minutes.", "Of these, the runs added for a study of the band edges with spin–orbit coupling (methods run: r²SCAN+SOC) used 6.9 vCPU-minutes.", "A calculation may also rest on runs that weren't added for it."]}}